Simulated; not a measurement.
{"formula": "ZrPd8In2", "space_group": "C2/m", "property": "electric field gradients and quadrupole couplings", "method": {"name": "r²SCAN", "program": "our DFT code", "known_error": "In our tests on 74 crystals, 83 quadrupole couplings of various elements lay typically 10% from the measured ones, and within 25% four times in five, though small ones can be far off."}, "notes": ["The gradients are for atoms at rest. Vzz is the tensor's principal value of largest size. A coupling is the size of eQVzz/h, for the isotope's tabulated quadrupole moment Q (Stone, IAEA, INDC(NDS)-0833, 2021). A site's number counts its element's sites in the structure's order.", "Spin–orbit coupling is left out, which can move the gradients at and beside In. In our tests it moved some heavy elements' by next to nothing, and Bi's in Bi₂Se₃ by over half."], "caution": "Some of these results are doubtful; see the notes after them.", "values": {"sites": {"Zr": {"Vzz_1e21_V_per_m2": 0.67, "asymmetry": 0.01, "isotope": "91Zr", "quadrupole_coupling_size_MHz": 2.84, "highest_NQR_line_MHz": 0.852}, "Pd1": {"Vzz_1e21_V_per_m2": 4.04, "asymmetry": 0.57, "isotope": "105Pd", "quadrupole_coupling_size_MHz": 64.4, "highest_NQR_line_MHz": 18.3}, "Pd2": {"Vzz_1e21_V_per_m2": 4.99, "asymmetry": 0.25, "isotope": "105Pd", "quadrupole_coupling_size_MHz": 79.7, "highest_NQR_line_MHz": 23.6}, "Pd3": {"Vzz_1e21_V_per_m2": -7.67, "asymmetry": 0.46, "isotope": "105Pd", "quadrupole_coupling_size_MHz": 122, "highest_NQR_line_MHz": 35.4}, "Pd4": {"Vzz_1e21_V_per_m2": -4.63, "asymmetry": 0.48, "isotope": "105Pd", "quadrupole_coupling_size_MHz": 73.9, "highest_NQR_line_MHz": 21.3}, "In": {"Vzz_1e21_V_per_m2": -4.85, "asymmetry": 0.34, "Vzz_axis": "at 26° to its shortest bond (to Pd)", "isotope": "115In", "quadrupole_coupling_size_MHz": 90.5, "highest_NQR_line_MHz": 14.9}}}, "structure": {"cell": {"a": 14.285, "b": 4.095, "c": 6.407, "beta": 107.53}, "sites": [["Zr", "2a", 0, 0, 0], ["Pd", "4i", 0.0941, 0, 0.4517], ["Pd", "4i", 0.1783, 0, 0.9155], ["Pd", "4i", 0.3617, 0, 0.817], ["Pd", "4i", 0.4606, 0, 0.2742], ["In", "4i", 0.2813, 0, 0.3463]], "relaxed_in": "r²SCAN", "starting_structure": "a calculated one from the Alexandria database"}, "ground_state": {"method": "r²SCAN", "program": "our DFT code", "energy_above_hull_meV_per_atom": 86, "magnetic_order": "none"}, "notes_on_the_results": {"notes": ["By Löwdin's projections, In's p orbital along the axis of Vzz holds 0.78 electrons, and the two across it 0.69 each on average. These counts move charge from anions to cations, so they compare only between sites with like neighbours, and to about 0.03 electron. In our tests an imbalance of under 0.2 electron followed the gradient poorly.", "The gradient at Pd1, Pd2, Pd3 and Pd4 is what is left of large parts that cancel. In our repeats of gradients over 0.3 × 10²¹ V/m² that passed our other checks, our DFT code's and VASP's sizes differed by over a quarter at 3 of 36 sites of Pd and 12 of 55 of Pt.", "At Zr, Pd1, Pd2, Pd3 and Pd4, a coarser mesh of k-points may change the gradient by up to a quarter, or by 0.04 × 10²¹ V/m² where it is small."]}, "run_times": {"this_property": ["Our DFT code, r²SCAN single point with electric field gradients, 2 runs (11 atoms): 19 s (540 k-points) and 48 s (1,152 k-points) on 16 vCPUs (Intel Xeon).", "Our DFT code, r²SCAN single point (11 atoms, 540 k-points): 30 s on 16 vCPUs (Intel Xeon).", "Together these used 26 vCPU-minutes."]}}